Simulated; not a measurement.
{"material": "amorphous SiO₂/largely crystalline HfO₂ with an oxide layer of 50% Ba and 50% Tl", "family": "dipole layers between amorphous silica and largely crystalline hafnia", "design": {"dopant": "Tl", "codopant": "Ba", "share": 50}, "added_cations_1e14_per_cm2": {"Ba": 3.63, "Tl": 3.63}, "method": "Learned potentials made this structure. NEP89 quenched the two films, and PET-MAD relaxed them, and then, with every mass set to 25 u, melted the middle of the stack at 5000 K, held it at 3200 K for 4.5 ps, cooled it to 1400 K in 9 ps and then to 100 K, and relaxed it. r²SCAN at 500 eV (PAW, Γ point, dipole correction) then relaxed it for up to 12 steps, towards 0.12 eV/Å. Atoms tagged 0 stayed where the potentials put them, and those tagged 2 moved as one body. The undoped stacks' and crystalline oxides' values were calculated beforehand in the DFT code, with the same PAW files. A threshold shift is the vacuum step of a blank, which is the same stack with a layer of HfO₂, less this stack's.", "check_against_measurements": "This method missed its check: for six elements, differences between mean shifts were 0.32 V off, where 0.25 was allowed and predicting no change gives 0.44. That supports a large change's direction, and not its size. The other quantities are unchecked. No measured shift was compared for Ba. No measured shift was compared for Tl.", "limits": "There is no silicon channel, gate metal or fixed charge, and the layer was put at the interface by hand. The potentials have no explicit long-range electrostatics. PET-MAD's energies favour large dipoles more than r²SCAN's do, so it probably exaggerates differences between layers. The slab's free faces can set its gap. The melt's height is fixed by an assumed volume for each oxide, which the added thickness mostly repeats.", "note": "This is one small glass. Its step scatters from glass to glass by 0.6 to 1.2 V, depending on the layer, so only the mean of many is a prediction. A state's shares are as the DFT code divides it among the atoms, and another division would give other shares.", "zero_of_the_shifts": "The blank only adds HfO₂ to HfO₂, which should shift nothing, yet its vacuum step lies 0.26 ± 0.05 V from that of the stack with no layer, for an unknown cause. So the zero of these shifts is unsure by about that much, and those from the blank were mostly more negative than the measured ones.", "threshold_shift_of_all_cells_V": {"mean": -1.198, "standard_error": 0.087, "cells": 123, "mean_from_the_stack_with_no_layer": -0.944}, "r2SCAN": {"vacuum_step_hafnia_less_silica_eV": 0.617, "slab_gap_eV": 2.846, "highest_filled_state_shares": {"O": 0.76, "Si": 0.0, "Hf": 0.03, "Tl": 0.2, "Ba": 0.01}, "lowest_empty_state_shares": {"O": 0.47, "Si": 0.12, "Hf": 0.0, "Tl": 0.41, "Ba": 0.0}, "threshold_shift_V": -1.351, "largest_force_left_eV_per_angstrom": 0.118, "dopants": {"Ba": {"effective_coordination_number": 4.82, "oxygen_bond_angstrom": 2.651, "share_of_its_oxygens_on_Si": 0.47, "share_of_its_oxygens_on_Hf": 0.65}, "Tl": {"effective_coordination_number": 3.92, "oxygen_bond_angstrom": 2.653, "share_of_its_oxygens_on_Si": 0.79, "share_of_its_oxygens_on_Hf": 0.21}}, "Si_O_Si_bridges": 44, "oxygens_on_one_Si": 8, "O_O_bonds": 0}, "structure_from_the_learned_potentials": {"cell_angstrom": [10.5, 10.5, 30.0], "elements": "O O Si O O O O O O O Si O O O Si Si O O Si Si O O Si Si O O Si O Si Si O Si Si Si Si Si O Si Si O Si O Si O O O O O Si O O O O O O Si O O O O O O O Si O O Si O O O O O O Hf Hf Hf O O O Hf O O O O O Hf O O O Hf Hf Hf O O O Hf O O O O O Hf O O O O O O O Hf O O O O Hf O Hf O O Hf Hf O O O Hf O O O O O Hf O Hf Hf Hf Hf O Hf O O O Hf O Hf Tl O Tl Tl Ba O O O Ba O Ba Tl Ba O", "tags": "10100010110100101111011010000011100011111111101011110000100000100001011122112221211122111112122221211212212122121111121221112222222111121112222111111111111111", "positions_angstrom": [[8.514, 8.707, 10.334], [10.096, 2.97, 6.37], [1.113, 9.992, 11.577], [10.276, 7.886, 8.493], [8.275, 9.634, 7.85], [0.673, 5.413, 7.612], [8.19, 4.505, 10.736], [6.567, 9.819, 5.705], [1.394, 6.651, 10.082], [1.008, 0.84, 12.409], [7.968, 6.648, 6.719], [8.371, 7.715, 12.969], [10.433, 0.871, 7.915], [6.603, 4.826, 8.711], [8.716, 8.856, 11.953], [10.237, 1.318, 6.36], [4.252, 3.505, 13.351], [5.44, 1.854, 18.386], [4.868, 2.016, 16.859], [1.776, 5.229, 10.685], [8.426, 7.992, 5.863], [3.144, 2.54, 11.338], [5.736, 3.095, 12.683], [3.906, 7.888, 8.269], [5.123, 9.171, 12.552], [9.047, 0.356, 5.736], [1.273, 0.52, 8.746], [5.052, 3.951, 6.889], [8.095, 9.594, 6.237], [8.754, 8.41, 8.802], [5.871, 3.449, 11.059], [4.172, 9.33, 11.132], [3.016, 2.828, 9.772], [2.573, 0.771, 6.206], [4.541, 2.48, 7.34], [5.128, 10.182, 6.37], [2.67, 9.479, 11.765], [0.133, 2.169, 12.802], [6.085, 0.015, 12.136], [5.868, 1.44, 12.851], [6.615, 4.836, 10.393], [5.207, 0.082, 10.705], [2.847, 3.566, 12.575], [2.603, 4.378, 9.561], [2.649, 5.124, 12.045], [2.347, 10.496, 7.641], [9.8, 2.446, 11.343], [4.578, 6.407, 8.12], [9.579, 3.787, 10.433], [0.313, 4.651, 10.974], [6.036, 6.107, 11.079], [9.676, 2.09, 14.036], [7.896, 7.128, 8.288], [5.435, 1.147, 7.052], [3.135, 2.264, 6.544], [9.962, 4.317, 7.332], [5.047, 3.584, 16.456], [4.354, 2.448, 8.947], [2.32, 7.533, 8.03], [6.473, 6.124, 6.362], [8.878, 5.3, 6.609], [1.109, 0.936, 5.525], [4.084, 8.409, 9.819], [0.96, 6.769, 8.506], [9.624, 3.639, 8.779], [4.681, 8.892, 7.255], [5.628, 5.337, 7.513], [1.783, 1.94, 9.278], [3.78, 10.468, 5.446], [10.363, 9.105, 12.121], [1.412, 3.186, 13.205], [0.938, 10.056, 9.963], [5.783, 5.721, 22.543], [7.037, 2.219, 24.125], [10.463, 5.67, 20.092], [5.21, 2.147, 20.324], [8.506, 5.723, 22.73], [5.783, 2.219, 22.543], [5.745, 0.47, 24.499], [4.962, 5.505, 17.026], [5.744, 7.476, 24.499], [1.558, 10.026, 19.961], [4.546, 4.115, 20.942], [2.068, 7.262, 19.703], [0.491, 3.971, 24.491], [9.622, 7.471, 23.018], [9.953, 7.465, 20.913], [9.665, 0.668, 20.986], [0.764, 7.865, 16.156], [7.159, 0.254, 17.875], [8.667, 2.263, 19.945], [7.04, 9.218, 24.125], [7.013, 3.435, 20.325], [3.258, 2.222, 22.739], [5.786, 9.216, 22.541], [9.62, 3.971, 23.017], [0.491, 0.47, 24.492], [6.651, 6.019, 16.184], [8.507, 9.22, 22.731], [7.069, 0.843, 20.218], [3.7, 6.786, 16.118], [4.37, 7.474, 23.029], [4.276, 7.541, 20.877], [8.187, 7.469, 24.548], [2.932, 3.971, 24.551], [3.177, 2.141, 19.872], [5.744, 3.973, 24.5], [1.769, 4.541, 20.415], [8.185, 3.971, 24.543], [1.782, 9.22, 24.124], [8.511, 5.565, 19.464], [0.49, 7.471, 24.492], [3.106, 5.343, 18.151], [8.135, 9.727, 16.554], [6.812, 5.529, 20.463], [4.574, 0.134, 20.867], [1.422, 2.564, 20.531], [0.534, 5.715, 22.535], [5.459, 5.795, 19.013], [1.784, 5.719, 24.123], [7.039, 5.721, 24.124], [5.755, 9.36, 18.713], [3.064, 8.794, 17.92], [6.036, 1.036, 16.185], [9.621, 0.472, 23.019], [3.255, 9.224, 22.739], [2.931, 0.472, 24.554], [3.256, 5.723, 22.737], [0.53, 2.219, 22.537], [8.187, 0.47, 24.546], [4.372, 0.472, 23.03], [8.547, 9.414, 19.276], [2.022, 7.056, 17.503], [3.289, 9.086, 19.84], [6.575, 9.315, 20.51], [4.372, 3.974, 23.028], [3.434, 1.389, 16.548], [10.26, 9.375, 20.369], [0.334, 6.03, 18.184], [0.532, 9.216, 22.537], [8.504, 2.22, 22.73], [1.784, 2.221, 24.123], [2.93, 7.471, 24.552], [3.463, 5.693, 20.081], [0.313, 6.828, 14.036], [9.777, 3.825, 20.937], [7.247, 1.547, 9.395], [1.506, 2.943, 16.946], [6.212, 6.491, 13.525], [7.115, 7.471, 20.796], [8.294, 1.904, 18.016], [0.203, 2.286, 19.081], [4.162, 9.506, 15.832], [6.788, 3.905, 13.526], [8.534, 7.296, 17.436], [10.406, 10.338, 16.079], [7.915, 3.051, 15.598], [7.658, 10.156, 12.152]]}, "structure_after_r2SCAN": {"cell_angstrom": [10.5, 10.5, 30.0], "elements": "O O Si O O O O O O O Si O O O Si Si O O Si Si O O Si Si O O Si O Si Si O Si Si Si Si Si O Si Si O Si O Si O O O O O Si O O O O O O Si O O O O O O O Si O O Si O O O O O O Hf Hf Hf O O O Hf O O O O O Hf O O O Hf Hf Hf O O O Hf O O O O O Hf O O O O O O O Hf O O O O Hf O Hf O O Hf Hf O O O Hf O O O O O Hf O Hf Hf Hf Hf O Hf O O O Hf O Hf Tl O Tl Tl Ba O O O Ba O Ba Tl Ba O", "tags": "10100010110100101111011010000011100011111111101011110000100000100001011122112221211122111112122221211212212122121111121221112222222111121112222111111111111111", "positions_angstrom": [[8.507, 8.743, 10.319], [10.096, 2.97, 6.37], [1.104, 9.967, 11.561], [10.276, 7.886, 8.493], [8.275, 9.634, 7.85], [0.673, 5.413, 7.612], [8.204, 4.518, 10.72], [6.567, 9.819, 5.705], [1.396, 6.659, 10.077], [1.101, 0.862, 12.317], [7.968, 6.648, 6.719], [8.328, 7.689, 12.903], [10.433, 0.871, 7.915], [6.603, 4.826, 8.711], [8.683, 8.87, 11.946], [10.237, 1.318, 6.36], [4.298, 3.556, 13.33], [5.556, 1.584, 18.165], [5.0, 1.782, 16.638], [1.786, 5.236, 10.673], [8.426, 7.992, 5.863], [3.188, 2.573, 11.332], [5.766, 3.089, 12.666], [3.906, 7.888, 8.269], [5.098, 9.143, 12.557], [9.047, 0.356, 5.736], [1.273, 0.52, 8.746], [5.052, 3.951, 6.889], [8.095, 9.594, 6.237], [8.754, 8.41, 8.802], [5.9, 3.426, 11.029], [4.147, 9.293, 11.144], [3.019, 2.836, 9.772], [2.573, 0.771, 6.206], [4.541, 2.48, 7.34], [5.128, 10.182, 6.37], [2.635, 9.378, 11.752], [0.186, 2.147, 12.769], [6.038, 0.005, 12.149], [5.821, 1.436, 12.832], [6.622, 4.83, 10.393], [5.143, 0.072, 10.721], [2.882, 3.591, 12.572], [2.594, 4.381, 9.537], [2.674, 5.14, 12.018], [2.347, 10.496, 7.641], [9.826, 2.441, 11.32], [4.578, 6.407, 8.12], [9.591, 3.79, 10.434], [0.324, 4.658, 10.953], [6.02, 6.097, 11.064], [9.733, 1.994, 13.995], [7.896, 7.128, 8.288], [5.435, 1.147, 7.052], [3.135, 2.264, 6.544], [9.962, 4.317, 7.332], [5.186, 3.359, 16.277], [4.354, 2.448, 8.947], [2.32, 7.533, 8.03], [6.473, 6.124, 6.362], [8.878, 5.3, 6.609], [1.109, 0.936, 5.525], [4.093, 8.391, 9.816], [0.96, 6.769, 8.506], [9.624, 3.639, 8.779], [4.681, 8.892, 7.255], [5.628, 5.337, 7.513], [1.793, 1.93, 9.29], [3.78, 10.468, 5.446], [10.315, 9.162, 12.126], [1.438, 3.195, 13.171], [0.949, 10.03, 9.941], [5.893, 5.505, 22.312], [7.147, 2.003, 23.894], [10.567, 5.438, 19.889], [5.31, 1.93, 20.097], [8.616, 5.507, 22.499], [5.893, 2.004, 22.312], [5.855, 0.254, 24.269], [5.077, 5.274, 16.85], [5.854, 7.26, 24.268], [1.658, 9.79, 19.72], [4.669, 3.901, 20.712], [2.21, 7.036, 19.464], [0.601, 3.756, 24.26], [9.732, 7.256, 22.787], [10.072, 7.249, 20.672], [9.793, 0.461, 20.751], [0.865, 7.622, 15.956], [7.266, 0.02, 17.655], [8.77, 2.032, 19.731], [7.15, 9.002, 23.894], [7.116, 3.204, 20.063], [3.368, 2.006, 22.508], [5.896, 9.001, 22.31], [9.73, 3.756, 22.786], [0.601, 0.255, 24.261], [6.805, 5.74, 16.028], [8.617, 9.005, 22.5], [7.18, 0.604, 20.005], [3.859, 6.559, 15.888], [4.48, 7.258, 22.798], [4.4, 7.34, 20.651], [8.297, 7.254, 24.317], [3.042, 3.756, 24.32], [3.281, 1.953, 19.625], [5.854, 3.758, 24.269], [1.882, 4.326, 20.193], [8.295, 3.756, 24.312], [1.892, 9.004, 23.894], [8.622, 5.318, 19.256], [0.6, 7.255, 24.261], [3.227, 5.102, 17.931], [8.168, 9.456, 16.298], [6.923, 5.31, 20.266], [4.663, -0.089, 20.628], [1.523, 2.344, 20.308], [0.644, 5.5, 22.304], [5.579, 5.58, 18.805], [1.894, 5.503, 23.892], [7.149, 5.506, 23.894], [5.847, 9.135, 18.465], [3.145, 8.568, 17.682], [6.175, 0.838, 15.953], [9.731, 0.256, 22.788], [3.365, 9.008, 22.508], [3.041, 0.256, 24.323], [3.366, 5.507, 22.506], [0.64, 2.003, 22.306], [8.297, 0.254, 24.315], [4.482, 0.256, 22.799], [8.658, 9.215, 19.025], [2.139, 6.816, 17.284], [3.398, 8.869, 19.601], [6.646, 9.09, 20.287], [4.482, 3.758, 22.797], [3.57, 1.163, 16.304], [10.362, 9.162, 20.138], [0.455, 5.8, 17.982], [0.642, 9.001, 22.306], [8.614, 2.005, 22.5], [1.894, 2.005, 23.892], [3.04, 7.256, 24.321], [3.578, 5.469, 19.869], [0.333, 6.699, 13.884], [9.896, 3.586, 20.711], [7.239, 1.542, 9.496], [1.682, 2.759, 16.792], [6.21, 6.431, 13.551], [7.24, 7.258, 20.535], [8.42, 1.65, 17.802], [0.329, 2.088, 18.838], [4.323, 9.3, 15.68], [6.87, 3.877, 13.45], [8.66, 7.089, 17.289], [10.393, 10.192, 15.891], [7.989, 3.053, 15.588], [7.611, 10.159, 12.136]]}, "run_times": ["melt and quench of 2 cells with the learned potential PET-MAD, 64 runs (158 atoms): 1,939 to 5,186 s each on 4 vCPUs (AMD EPYC, Intel Xeon).", "r²SCAN relaxation, 123 runs (158 atoms): 122 to 1,612 s each on 16 vCPUs (AMD EPYC, Intel Xeon).", "HSE06 single point, 4 runs (158 atoms): 371 to 1,193 s each on 16 vCPUs (AMD EPYC, Intel Xeon)."]}